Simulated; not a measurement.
{"formula": "Sc2TiZnC", "space_group": "P4/mmm", "property": "orbital make-up of the electronic states", "method": {"name": "r²SCAN, with Löwdin's projections of the states", "program": "our DFT code", "known_error": "In our tests on 61 crystals, our DFT code and VASP agreed within 0.05 eV on a centre and 1 point on a share nine times in ten, but another choice of orbitals often changes a share by 10 to 60% of itself, and typically moves a centre by 0.1 eV, or by 0.3 for an early metal's d and 0.7 for a metal's p."}, "notes": ["Our DFT code projects the states on free atoms' orbitals, made orthogonal by Löwdin's method, and our own script averages over energy, so counts and shares are approximate.", "A shell's centre is the mean energy of the middle 80% of its filled states, over all its element's atoms, and its marks are the means around their 10% and 90% points. Its count includes its share of the bonds, so a formally empty shell has one too.", "In our tests against measurement (in arXiv:1505.05245 and arXiv:2007.11150), r²SCAN put the d states of Zn and Cd 1.6 to 3.2 eV too high.", "Energies are from the Fermi level, and states are counted down to −17 eV. A shell may have gaps between its marks, so its centre is a mean and needn't be a level. Weight in a distant band can pull a mark far out, and the centre too.", "Densities of states are of both spins, and are converged to about 5%, except beside narrow peaks and in dips. Those at the Fermi level are averaged over about 0.1 eV, so beside a steep edge they take in its tail.", "The rest of the states lies in shells that aren't named, such as most elements' outer s, or in no orbital, as between the atoms. Most metals' empty p shells aren't projected on, so their neighbours' counts and shares take in part of that weight.", "The d shell of Sc is wide enough to take in part of the neighbours' states, so its weight in the filled states and at the Fermi level can be too high."], "caution": "The crystal's structure or ground state is in some doubt; see the notes after the results.", "values": {"filled_shells": {"Sc 3d": {"electrons_per_atom": 1.9, "centre_eV": -1.66, "lower_mark_eV": -5.6, "upper_mark_eV": -0.2}, "Ti 3d": {"electrons_per_atom": 2.8, "centre_eV": -1.55, "lower_mark_eV": -4.8, "upper_mark_eV": -0.3}, "Zn 3d": {"electrons_per_atom": 9.9, "centre_eV": -6.54, "lower_mark_eV": -6.6, "upper_mark_eV": -6.5}, "C 2p": {"electrons_per_atom": 3.5, "centre_eV": -2.78, "lower_mark_eV": -4.3, "upper_mark_eV": -1.5}}, "states_at_the_fermi_level_per_eV_per_atom": 0.43, "mean_states_per_eV_per_atom_in_ranges_from_the_fermi_level": {"−1.5 to 0 eV": 0.75, "−0.3 to 0 eV": 0.71, "0 to 0.3 eV": 0.45, "0 to 1.5 eV": 0.62}, "shares_at_the_fermi_level_percent": {"Sc 3d": 50, "Ti 3d": 33, "C 2p": 2, "Zn 3d": 1, "the rest": 14}, "states_at_the_fermi_level_per_eV_per_atom_of_its_element": {"Sc 3d": 0.54, "Ti 3d": 0.71, "Zn 3d": 0.013, "C 2p": 0.052}}, "structure": {"cell": {"a": 4.474, "c": 4.185}, "sites": [["Sc", "2e", 0, 0.5, 0.5], ["Ti", "1a", 0, 0, 0], ["Zn", "1c", 0.5, 0.5, 0], ["C", "1b", 0, 0, 0.5]], "relaxed_in": "r²SCAN", "starting_structure": "a calculated one from the Alexandria database"}, "ground_state": {"method": "r²SCAN", "program": "our DFT code", "energy_above_hull_meV_per_atom": 81, "magnetic_order": "antiferromagnetic"}, "notes_on_the_results": {"notes": ["Within 1.5 eV of the Fermi level the density of states, per eV and atom and averaged over about 0.1 eV, is highest (1.30) at −0.50 eV. It stays above half of that from −0.83 to −0.12 eV. Within 1.5 eV of the Fermi level it is lowest (0.41) at +0.05 eV.", "The remaining notes are on the crystal's structure and ground state.", "Only some starts reach its moments, and DFT often gives such a metal moments that the real one lacks, so this one's may not be real."]}, "run_times": {"this_property": ["Our DFT code, r²SCAN single point with density of states (10 atoms, 324 k-points, 1,936-point k-mesh for the density of states, spin-polarised): 24 s on 16 vCPUs (AMD EPYC)."]}}